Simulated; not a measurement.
{"formula": "La(OH)2F", "space_group": "P2_1/m", "property": "band gap", "method": {"name": "HSE06, without phonons or spin–orbit coupling, but for the values that name the coupling", "program": "dft"}, "values": {"band_gap_eV": 6.29, "gap_type": "direct", "valence_top_at": "Γ", "conduction_bottom_at": "Γ", "least_direct_gap_eV": 6.29, "band_gap_with_spin_orbit_eV": 6.28}, "structure": {"cell": {"a": 6.369, "b": 3.856, "c": 6.493, "beta": 120.32}, "sites": [["La", "2e", 0.162, 0.25, 0.3277], ["O", "2e", 0.108, 0.25, 0.917], ["O", "2e", 0.8044, 0.25, 0.3914], ["H", "2e", 0.2432, 0.25, 0.8899], ["H", "2e", 0.6415, 0.25, 0.2566], ["F", "2e", 0.5794, 0.25, 0.6806]], "relaxed_in": "r²SCAN", "starting_structure": "a calculated one, made by putting other elements into a structure from the Materials Project or the Crystallography Open Database and relaxing it with the learned potential PET-OMat"}, "ground_state": {"method": "r²SCAN", "program": "dft", "energy_above_hull_meV_per_atom": 0, "band_gap_eV": 5.11, "magnetic_order": "none"}, "notes_on_the_results": {"notes": ["The gap with spin–orbit coupling is HSE06's, less the 0.01 eV that the coupling takes from the gap in r²SCAN on this structure."], "on_the_method": {"known_error": "In our tests on 19 crystals other than halides to which it gave over 6 eV, HSE06 missed the measured gap, mostly an edge of absorption, by 0.65 eV on average, and was usually too narrow."}}, "run_times": {"this_property": ["HSE06 single point with band energies (12 atoms, 45 k-points, bands at 5 k-points): 12 s on 16 vCPUs (Intel Xeon).", "r²SCAN+SOC single point with band energies (12 atoms, 72 k-points, with a search for the band edges over many further k-points): 11 s on 16 vCPUs (Intel Xeon).", "Together these used 6.1 vCPU-minutes.", "Of these, the runs added for a study of the band edges with spin–orbit coupling (methods run: r²SCAN+SOC) used 2.9 vCPU-minutes.", "A calculation may also rest on runs that weren't added for it."]}}